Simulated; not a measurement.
{"formula": "AsP", "space_group": "P2/m", "property": "plasma frequency and Fermi velocity", "method": {"name": "r²SCAN+rVV10", "program": "The DFT code and BoltzTraP2 26.3.1", "known_error": "In our tests on 28 metals, its plasma frequencies missed the measured ones by 13% in the median and were mostly too high, most of all in the magnets Fe and FeSn, at 1.7 and 2.6 times the measured."}, "caution": "Some of these results are doubtful; see the notes after them.", "values": {"plasma_frequency_eV": null, "rms_fermi_velocity_1e5_m_per_s": null, "resistivity_times_mean_free_path_1e-16_ohm_m2": null}, "structure": {"cell": {"a": 4.522, "b": 3.48, "c": 5.783, "beta": 105.17}, "sites": [["As", "2m", 0.02, 0, 0.2851], ["P", "2n", 0.3767, 0.5, 0.3072]], "relaxed_in": "r²SCAN+rVV10", "starting_structure": "a calculated one from the Alexandria database"}, "ground_state": {"method": "r²SCAN+rVV10", "program": "dft", "energy_above_hull_meV_per_atom": 37, "magnetic_order": "none"}, "notes_on_the_results": {"notes": ["BoltzTraP2 interpolated the bands from 13026 irreducible k-points. The sums over the Fermi surface are at 300 K, without spin–orbit coupling. The plasma frequency is Drude's, unscreened. All electrons are taken to have one mean free path λ, which isn't calculated. Correlations that make electrons heavier are left out. The figures below failed a check, so they are only a guide, and aren't given as values.", "The plasma frequency is 1.54 eV along [10−1], 0.76 at 14° from [101] and 0.45 along b, with a root mean square of 1.03. The root-mean-square velocity is 4.95 × 10⁵ m/s. On their own k-mesh, these sums have 0.036 states per eV and atom at the Fermi level.", "The resistivity times λ is 153 × 10⁻¹⁶ Ω m² at 13° from [10−1], 406 along [101] and 700 along b, with a harmonic mean of 288.", "These figures aren't settled: between the two densest k-meshes that were used, the lowest, the middle and the highest plasma frequency differ by 0.03, 0.08 and 0.26 eV, and their root mean square by 15%.", "The remaining notes are on the crystal's structure and ground state.", "Another structure of this formula, one from the Materials Project in space group C2/m, lies 12 meV per atom below the crystal.", "The ground state's bands, in r²SCAN+rVV10, touch or overlap only slightly, and that functional can close a real gap."]}, "run_times": {"this_property": ["r²SCAN+rVV10 single point with band energies, 5 runs (4 atoms, 240 k-points): from 8 s (bands at 248 k-points) to 13 s (bands at 320 k-points) on 4 vCPUs (AMD EPYC), summing to 50 s.", "r²SCAN+rVV10 single point with band energies, 8 runs (4 atoms, 240 k-points): from 7 s (bands at 637 k-points) to 14 s (bands at 3,257 k-points) on 16 vCPUs (AMD EPYC), summing to 92 s.", "BoltzTraP2, band interpolation and Boltzmann transport, 3 runs (4 atoms, 2 bands): from 5 s (248 irreducible k-points) to 15 s (1,660 irreducible k-points) on 4 vCPUs (AMD EPYC), summing to 26 s.", "BoltzTraP2, band interpolation and Boltzmann transport, 2 runs (4 atoms, 2 bands): 62 s (4,654 irreducible k-points) and 8.9 min (13,026 irreducible k-points) on 32 vCPUs.", "Together these used 5.8 vCPU-hours."]}}